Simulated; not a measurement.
{"property": "capture of carriers at a defect's level", "host": "wurtzite GaN", "formula": "GaN", "space_group": "P6_3mc", "defect": "Re on a site of Ga", "symbol": "Re_Ga", "level": "(+1/0)", "series": ["Capture at the levels of Re_Ga in wurtzite GaN", "Capture at the (+1/0) level of Re_Ga in wurtzite GaN, alone and with a neighbouring defect", "Capture at the (+1/0) level of defects on a site of Ga in wurtzite GaN", "Capture at the (+1/0) level of Re on a cation's site, in several hosts"], "method": "Every value is calculated by DFT, and not measured, in our plane-wave PAW DFT code. Each is under its method's name: the screened hybrid HSE06; DD-r²SCAN, which is r²SCAN with a share of 1/ε∞ = 0.184 of unscreened exact exchange; the middle-range hybrid HISS; or plain r²SCAN, whose gap is too narrow. The cell has 156 sites, on r²SCAN's lattice, with one mean-value k-point and smooth cutoffs centred on 480 eV (HSE06 and HISS) and 510 eV (DD-r²SCAN and r²SCAN). Each charge's start came from a search of many sites, shapes and spins in r²SCAN and HSE06. HSE06 relaxed those starts. To find two states that a downhill path joins, one charge's structure is then given the other charge and relaxed. Each method relaxed both states at those spins, and followed each along the line through the minima, with closed shells kept unpolarised. Lower electronic states were searched for at both minima's structures, and not at the other points. The points take a looser SCF tolerance than the default, which moved a test's energy by under 0.2 meV. Where the carrier leaves its orbital on the defect, the difference of the two curves is extended as a straight line. Levels have Kumagai and Oba's correction (Phys. Rev. B 89, 195205), and count from that method's own band edges. The ions beyond the cell are added, as a second vibration that a point charge displaces, to the relaxation energies, Huang–Rhys factors, light, barriers and cross-sections. Cross-sections follow Alkauskas, Yan and Van de Walle (Phys. Rev. B 90, 075202), on each method's anharmonic curves. All take HSE06's electron–phonon coupling with the bands within 26 meV of the edge, uncorrected for the cell's charge, and a point charge's Sommerfeld factor at HSE06's harmonic mean mass. That analysis is by our own code. There is no spin–orbit coupling, dispersion term, vibrational entropy or narrowing of the gap by vibrations.", "lab_check": {"result": "This kind missed most of the marks that were set before it was compared with measurements. Only its levels passed. The figures are HSE06's, mostly for Si, Ge and GaN, and no gate oxide or silicon nitride was checked.", "levels": "Passed in HSE06 and DD-r²SCAN, and missed in the other two. 55 of 57 were found, and missed by 0.13 eV on average (10% of the gap), and by up to 0.67. DD-r²SCAN's missed by 0.13, HISS's by 0.18 and r²SCAN's by 0.28. Differences within a host missed by 0.14 eV, which is 90% of their mean size, though those over 0.2 eV had the right sign in 93% of pairs. The only three in oxides (Ga₂O₃ and ZnO) were all about 0.4 eV too shallow (34 to 71% of their depth). HSE06's gaps of GaN and AlN are 8% too narrow, and the other hybrids' 5 to 16% too wide. Oxides' gaps may be further off.", "relaxation_energies": "Missed. 20 were too large by 0.17 eV on average (53% of the measured mean), as an offset and not a factor, and the other hybrids' were larger still. In GaN about 0.07 eV of that comes from how the measured ones are defined. Changes within a host were good to 28%, and those over 0.1 eV had the right sign in 96% of pairs. Ten phonon energies were 37% too low, largely as they leave out the ions beyond the cell.", "light": "Missed. All 16 energies were too low, by 0.45 eV on average (17%; DD-r²SCAN's missed by 12% and HISS's by 11%) and by up to 1.3 in ZnO, though changes over 0.2 eV within a host all had the right sign. Ten widths in GaN were within 11% on average, but their order was unreliable.", "cross_sections": "Missed badly. 30 of 44 got a value. The 16 that release under three times their relaxation energy were off by a median factor of 10, and by up to 10⁵. The other 14 were off by a median factor of about 6,000, and by up to 10¹⁰ or more, nearly all too low, as were all 7 at attractive centres.", "barriers": "Missed. The cross-sections' own had a value for only 11, which missed by 0.02 eV on average, or as much as their size. Of the 16 classical barriers on the curves, 8 were under 0.1 eV, and the rest were 0.12 to 2.3 eV. So a high barrier or a small cross-section here doesn't show that the real capture is slow."}, "known_error": "A random sample, of 69 levels of 25 defects, was repeated in HSE06 in a cell about twice as large, at one k-point. In gaps over 2 eV the levels moved by 0.3% of the gap on average, the relaxation energies by 1.5% of their mean and the barriers by 5% of theirs. In narrower gaps those were 1.3%, 7% and 27%, the last mostly in a few cases. Cross-sections typically moved under twofold, but at worst by over 10⁵ (in Ge). By the later, fuller set of those repeats, about one in nine distances between the minima, and one in seven Huang–Rhys factors, moved by 10% or more. Searching 26 crossings in all coordinates changed their barriers by about 20% of their mean, and lowered 5 by over 0.1 eV. In a small cell, VASP's HSE06 repeated 172 sums of the two relaxation energies to 0.3% of their mean in the wider gaps, and to 0.5% in the narrower. In one more it ended in another electronic state, and was 55% higher. A barrier that rests on an extended curve is rough. Searching 47 defects again, with three times the random moves, found a state that was over 0.1 eV lower at 5 of their 154 stable charges (3%), all in oxides.", "definitions": "Q is the mass-weighted distance along the straight line from the higher charge's minimum (x = 0) to the lower's (x = 1). A charge's relaxation energy is its energy at the other's structure above its own minimum. Its phonon energy is from the cell's curvature along Q about that minimum, and its Huang–Rhys factor counts the phonons in its relaxation. A barrier on the curves is the least classical energy at which the two states meet, with the carrier at its band's edge. Tunnelling or a crossing off the line can make a real activation energy far lower, and a repulsive centre's field adds to it. Marcus's is (released − λ)²/4λ, for the mean relaxation energy λ, where the two are within twofold. A capture is inverted if it releases more than the final charge's relaxation energy. Light's energies are vertical ones, between the level and that band's edge. They're given where they lie in the gap and both charges keep the carrier on the defect, and don't show that it glows. A width is at half height, for a Gaussian. It takes one vibration along the line for all those in the cell, and so is narrower than they would give wherever soft and stiff ones both take part. A cross-section is for direct capture by many phonons alone, into one final structure, and is the coefficient over √(3kT/m), with the density-of-states mass. It leaves out capture through excited or hydrogen-like states, other vibrations, Auger capture and light, so a real one can be far larger. The carrier is taken to be in its band, though many oxides trap holes by themselves. A host's atom between the sites, with an empty site beside it, has sometimes just swung aside by about 1 Å, with its bonds whole. A small v is a vacancy.", "notes_with_values_in_HSE06_unless_they_name_another_method": ["Some of these results are doubtful; see the notes after them."], "band_gap_eV": {"HSE06": 3.21, "DD-r²SCAN": 3.69, "HISS": 4.06, "r²SCAN": 2.36}, "level_above_valence_band_eV": {"HSE06": 2.87, "DD-r²SCAN": 3.12, "HISS": 3.19, "r²SCAN": 2.38}, "distance_between_the_minima_u½Å": {"HSE06": 1.65, "DD-r²SCAN": 1.55, "HISS": 1.49, "r²SCAN": 1.61}, "longest_move_of_an_atom_Å": {"HSE06": 0.09, "DD-r²SCAN": 0.09, "HISS": 0.09, "r²SCAN": 0.09}, "part_of_each_relaxation_energy_from_ions_beyond_the_cell_eV": 0.14, "states": [{"charge": 1, "net_spin_μB": 1, "structure_in_HSE06": "One Re lies on a 4-fold site of Ga, with 4 N at 1.93 to 2.04 Å.", "relaxation_energy_eV": {"HSE06": 0.51, "DD-r²SCAN": 0.53, "HISS": 0.58, "r²SCAN": 0.46}, "phonon_energy_meV": {"HSE06": 34, "DD-r²SCAN": 37, "HISS": 41, "r²SCAN": 32}, "Huang_Rhys_factor": {"HSE06": 12.0, "DD-r²SCAN": 12.0, "HISS": 12.0, "r²SCAN": 11.0}}, {"charge": 0, "net_spin_μB": 0, "structure_in_HSE06": "One Re lies on a 4-fold site of Ga, with 4 N at 2.00 to 2.12 Å.", "relaxation_energy_eV": {"HSE06": 0.5, "DD-r²SCAN": 0.51, "HISS": 0.56, "r²SCAN": 0.44}, "phonon_energy_meV": {"HSE06": 33, "DD-r²SCAN": 36, "HISS": 40, "r²SCAN": 31}, "Huang_Rhys_factor": {"HSE06": 12.0, "DD-r²SCAN": 12.0, "HISS": 12.0, "r²SCAN": 11.0}}], "electron_capture": {"reaction": "Re_Ga(+1) + e⁻ → Re_Ga(0)", "centre": "attractive", "energy_released_eV": {"HSE06": 0.35, "DD-r²SCAN": 0.57, "HISS": 0.86, "r²SCAN": -0.02}, "barrier_on_the_curves_eV": {"HSE06": 0.01, "DD-r²SCAN": 0.0, "HISS": 0.04}, "Marcus's_barrier_eV": {"HSE06": 0.01, "DD-r²SCAN": 0.0, "HISS": 0.04, "r²SCAN": 0.12}, "emitted_light_eV": {"DD-r²SCAN": 0.06, "HISS": 0.3}, "absorbed_light_that_frees_the_carrier_eV": {"HSE06": 0.86, "DD-r²SCAN": 1.1, "HISS": 1.44, "r²SCAN": 0.44}, "doubts_on_the_cross_section": "The coupling along the line is very weak, as it is where symmetry forbids it, so other vibrations, or a band just past the edge, may carry the capture. The coupling is that of one of several orbitals of nearly the same energy, so the carrier's own may differ. An attractive centre often captures much faster through its hydrogen-like states.", "direct_multiphonon_cross_section_at_300_K_cm²": {"HSE06": 9.4e-19, "DD-r²SCAN": 1.4e-18, "HISS": 5.2e-19, "r²SCAN": 6.3e-21}, "its_range_among_the_hybrids_in_decades": 0.4, "in_HSE06": {"coupling_eV_per_u½Å": 0.0002, "coupling_taken_at": "Re_Ga(0)", "Sommerfeld_factor_at_300_K": 7.4, "coefficient_at_300_K_cm³_per_s": 2.5e-11, "cross_section_cm²": {"150 K": 2.1e-18, "450 K": 5.7e-19}, "its_activation_energy_near_300_K_eV": -0.03}}, "hole_capture": {"reaction": "Re_Ga(0) + h⁺ → Re_Ga(+1)", "centre": "neutral", "energy_released_eV": {"HSE06": 2.87, "DD-r²SCAN": 3.12, "HISS": 3.19, "r²SCAN": 2.38}, "barrier_rests_on_an_extended_curve_in": "HSE06, DD-r²SCAN, HISS and r²SCAN", "barrier_on_the_curves_eV": {"HSE06": "over 2.5", "DD-r²SCAN": "over 2.5", "HISS": "over 2.5"}, "Marcus's_barrier_eV": {"HSE06": "over 2.5", "DD-r²SCAN": "over 2.5", "HISS": "over 2.5", "r²SCAN": 2.09}, "emitted_light_eV": {"HSE06": 2.35, "DD-r²SCAN": 2.59, "HISS": 2.62, "r²SCAN": 1.92}, "its_width_at_0_K_eV": {"HSE06": 0.37, "DD-r²SCAN": 0.38, "HISS": 0.4, "r²SCAN": 0.35}, "absorbed_light_that_frees_the_carrier_eV": {"DD-r²SCAN": 3.63, "HISS": 3.76}, "doubts_on_the_cross_section": "In HSE06 the capture releases over three times its relaxation energy, where one vibration gives far too little, and other routes usually take over. The coupling along the line is very weak, as it is where symmetry forbids it, so other vibrations, or a band just past the edge, may carry the capture.", "direct_multiphonon_cross_section_at_300_K_cm²": {"HSE06": "under 1e-24", "DD-r²SCAN": "under 1e-24", "HISS": "under 1e-24", "r²SCAN": "under 1e-24"}, "in_HSE06": {"coupling_eV_per_u½Å": 0.0003, "coupling_taken_at": "Re_Ga(+1)", "Sommerfeld_factor_at_300_K": 1.0}}, "agreement_between_methods": {"the_level_lies": {"in the gap's upper half": "HSE06, DD-r²SCAN and HISS", "outside the gap": "r²SCAN"}, "the_lower_barrier_on_the_curves_is": {"the electron's": "HSE06, DD-r²SCAN, HISS and r²SCAN"}, "the_electron's_capture_is": {"not inverted": "HSE06 and r²SCAN", "inverted": "DD-r²SCAN and HISS"}, "the_hole's_capture_is": {"inverted": "HSE06, DD-r²SCAN, HISS and r²SCAN"}, "range_of_λ_among_the_hybrids_as_percent_of_its_mean": 12}, "atoms_in_HSE06": {"orbital_that_takes_the_carrier": "By Löwdin's projections at x = 0.5 and one k-point, which can make like atoms differ, it has 74% on Re1 (mostly d), and 1% on the half of the atoms that is furthest from the defect.", "bonds_and_near_distances_that_change_most_Å_from_+1_to_0": ["N4–Re1 2.043 → 2.125", "N1–Re1 1.926 → 1.999", "N2–Re1 1.929 → 1.999", "Ga1–N1 2.002 → 1.946", "Ga2–N2 2.000 → 1.946", "Ga3–N2 1.995 → 1.944"], "columns": "atom | place at x = 0, in Å from the defect's middle | move to x = 1, in Å | moments at x = 0 and 1, in μB | Bader charges likewise", "nearest_atoms": ["Re1 | 0.00 0.00 0.00 | 0.00 0.08 -0.05 | 0.72 0.00 | 1.73 1.38", "N1 | 1.65 -0.85 -0.49 | 0.03 -0.04 -0.02 | 0.04 0.00 | -1.57 -1.60", "N2 | -1.66 -0.85 -0.50 | -0.03 -0.04 -0.02 | 0.04 0.00 | -1.57 -1.60", "N3 | 0.00 1.93 -0.49 | 0.00 0.09 -0.02 | 0.02 0.00 | -1.57 -1.60", "N4 | 0.00 0.09 2.04 | 0.00 -0.01 0.03 | 0.03 0.00 | -1.57 -1.59", "Ga1 | 1.62 -0.85 -2.50 | 0.00 -0.01 0.04 | 0.01 0.00 | 1.69 1.68", "Ga2 | -1.63 -0.85 -2.50 | 0.00 -0.01 0.04 | 0.01 0.00 | 1.69 1.68", "Ga3 | -1.61 -2.73 0.17 | 0.00 0.02 0.00 | 0.01 0.00 | 1.68 1.68"]}, "curves_in_HSE06": {"columns": "x | Q in u½Å | the cell's energy in eV above its own minimum, of Re_Ga(+1) | of Re_Ga(0). Brackets mark a point that the curve leaves out, as one charge's electrons are changing their state there or before it, and a dash one that wasn't obtained.", "points": ["-2.59 | -4.27 | 2.599 | –", "-1.91 | -3.14 | 1.401 | (2.642)", "-1.25 | -2.06 | 0.602 | (1.705)", "-0.61 | -1.00 | 0.142 | 0.903", "0.00 | 0.00 | 0.000 | 0.353", "0.25 | 0.41 | 0.024 | 0.200", "0.50 | 0.82 | 0.094 | 0.089", "0.75 | 1.24 | 0.211 | 0.022", "1.00 | 1.65 | 0.370 | 0.000", "1.63 | 2.68 | (0.855) | 0.141", "2.29 | 3.77 | – | 0.601", "2.97 | 4.88 | – | 1.399", "3.68 | 6.06 | – | 2.597"]}, "host_crystal": {"primitive_cell_Å": ["3.1839 0.0000 0.0000", "-1.5920 2.7574 0.0000", "0.0000 0.0000 5.1846"], "supercell_matrix": [[3, -1, 1], [-2, -3, 2], [1, -2, -2]], "nearest_image_Å": 12.6, "means_over_directions_in_r²SCAN": {"optical_permittivity": 5.43, "static_permittivity": 9.95, "mean_longitudinal_optical_phonon_meV": 91}, "masses_of_one_band_and_valley_in_HSE06": {"electron": {"density_of_states": 0.2, "harmonic_mean": 0.2}, "hole": {"density_of_states": 1.4, "harmonic_mean": 0.51}}}, "notes_on_the_results": {"notes_with_values_in_HSE06_unless_they_name_another_method": ["In r²SCAN the level lies outside the gap, so one of the two charges would give up its carrier to a band."]}, "run_times": ["HSE06 relaxation and search for lower electronic states in our DFT code, 3 runs (156 atoms): 58 to 68 s each on one H100.", "HSE06 in our DFT code: both charges' relaxations, the points of both curves, and the searches for lower electronic states (156 atoms): 348 s on one H100.", "HSE06 relaxation of the perfect supercell, and band edges in the primitive cell, in our DFT code (156 atoms): 19 s on one H200.", "HSE06 electron–phonon couplings with the band edges in our DFT code (156 atoms): 155 s on one H100.", "DD-r²SCAN in our DFT code: both charges' relaxations, the points of both curves, and the searches for lower electronic states (156 atoms): 434 s on one H100.", "DD-r²SCAN relaxation of the perfect supercell, and band edges in the primitive cell, in our DFT code (156 atoms): 17 s on one H200.", "HISS in our DFT code: both charges' relaxations, the points of both curves, and the searches for lower electronic states (156 atoms): 545 s on one H100.", "HISS relaxation of the perfect supercell, and band edges in the primitive cell, in our DFT code (156 atoms): 28 s on one H200.", "r²SCAN in our DFT code: both charges' relaxations, the points of both curves, and the searches for lower electronic states (156 atoms): 1,075 s on 32 vCPUs (AMD EPYC).", "r²SCAN relaxation of the perfect supercell, and band edges in the primitive cell, in our DFT code (156 atoms): 12 s on one H200."]}